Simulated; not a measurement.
{"formula": "NaAuH2", "space_group": "R-3m", "property": "relaxed structure and formation energy", "method": {"name": "r²SCAN", "program": "dft", "known_error": "On compounds other than oxides and halides in our tests, it missed measured formation enthalpies by 0.06 eV per atom and volumes by 1.6% on average. Its competing phases and elements may have used any of our builds. Put on one zero, their energies agreed within 0.13 meV per atom in nine of ten, but about one magnetic run in fifty ended in another state."}, "notes": ["A learned potential took the relaxation's first steps, and DFT finished it. No distortion of lower symmetry was looked for, except any that an order of spins or orbitals brings, so the crystal may be unstable against one.", "The values with spin–orbit coupling rest on a further run, with no atom moved. All the others leave it out.", "The hull is built from a list of measured and predicted phases of these elements, in the same method. Most of those were relaxed by a learned potential and then loosely by DFT, which in a few left the potential's cell as it was.", "In our tests the cohesive energies of 22 transition metals missed by 0.4 eV per atom on average, and a compound carries its elements' errors in proportion.", "The formation energy leaves out zero-point energy, which matters with so much hydrogen.", "The formation energy is relative to bcc Na, fcc Au and H₂ molecules.", "The gap in r²SCAN is typically 20 to 30% too narrow, by our tests.", "With spin–orbit coupling a gap in r²SCAN is usually too narrow, so it needn't be nearer the real one than the gap without."], "values": {"formation_energy_eV_per_atom": -0.235, "energy_above_hull_meV_per_atom": 0, "cohesive_energy_eV_per_atom": 2.53, "band_gap_eV": 2.2, "gap_is_direct": false, "least_direct_gap_eV": 2.29, "density_g_per_cm3": 6.38, "volume_Å3_per_atom": 14.45, "magnetic_order": "none", "formation_energy_with_spin_orbit_eV_per_atom": -0.231, "band_gap_with_spin_orbit_eV": 2.03, "least_direct_gap_with_spin_orbit_eV": 2.1, "dimensions_of_bonding": 3, "is_polar": false, "nearest_neighbours_Å": {"Au–H": 1.63, "Na–H": 2.28}, "neighbours": {"Na": "6 H at 2.28 Å", "Au": "2 H at 1.63 Å (180° apart)", "H": "1 Au at 1.63 Å and 3 Na at 2.28 Å"}, "shortest_distances_of_other_pairs_Å": {"Na–Au": 3.28, "Na–Na": 3.65, "Au–Au": 3.65}, "lowest_mixture_of_other_formulas": [{"formula": "NaAu2", "space_group": "Fd-3m", "share_of_atoms": 0.375, "formation_energy_eV_per_atom": -0.386, "structure_is_from": "the Materials Project"}, {"formula": "H2", "share_of_atoms": 0.375}, {"formula": "NaH", "space_group": "Fm-3m", "share_of_atoms": 0.25, "formation_energy_eV_per_atom": -0.288, "structure_is_from": "the Materials Project"}], "energy_above_that_mixture_meV_per_atom": -18}, "structure": {"cell": {"a": 3.647, "c": 15.051}, "sites": [["Na", "3a", 0, 0, 0], ["Au", "3b", 0, 0, 0.5], ["H", "6c", 0, 0, 0.3914]], "relaxed_in": "r²SCAN", "before_relaxation": {"source": "a calculated one, made by putting other elements into a structure from the Materials Project or the Crystallography Open Database and relaxing it with the learned potential PET-OMat", "space_group": "R-3m", "cell": {"a": 3.795, "c": 14.854}, "sites": [["Na", "3a", 0, 0, 0], ["Au", "3b", 0, 0, 0.5], ["H", "6c", 0, 0, 0.3889]]}}, "notes_on_the_results": {"notes": ["Through its 6 H, Na shares edges with 6 Na. That count leaves out Au.", "Another structure of this formula, one from Alexandria in space group P2_1/m, lies 3 meV per atom below the crystal, which counts as a tie, and has nearly the same volume.", "The relaxed crystal is itself among the listed phases, one from our own calculations.", "No moments survive from a start with parallel spins.", "The band gap is indirect, from the zone-boundary point k = (0, 0.5, 1) to a point near k = (0.52, 0, 0.02). The least direct gap lies at a point near k = (0, 0.52, 0.09). Here k is in the reciprocal axes of the conventional cell."]}, "run_times": {"relaxation_and_ground_state": ["r²SCAN single point, 3 runs (4 atoms): from 4 s (108 k-points) to 8 s (700 k-points) on 4 vCPUs (Intel Xeon), summing to 20 s.", "r²SCAN relaxation (4 atoms, 196 k-points, 6 steps): 4 s on 4 vCPUs (Intel Xeon).", "r²SCAN single point with band energies, 3 runs (4 atoms, 196 k-points): from 4 s (bands at 63 k-points) to 6 s (bands at 152 k-points) on 4 vCPUs (Intel Xeon), summing to 15 s.", "r²SCAN+SOC single point with band energies, 2 runs (4 atoms, 108 k-points): 5 s (bands at 11 k-points) and 5 s (with a search for the band edges over many further k-points) on 4 vCPUs (Intel Xeon).", "Together these used 3.3 vCPU-minutes."]}}